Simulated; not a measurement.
{"formula": "Rh3Be5", "space_group": "Cmmm", "property": "Bader charges", "method": {"name": "r²SCAN, with Bader's analysis of the density", "program": "our DFT code", "known_error": "In our tests on over 100 crystals, our DFT code's and VASP's mean charges of an element differed by 0.01 e in the median, and by about 0.3 e at most, in perchlorates, where our DFT code's match a calculation with all the electrons."}, "notes": ["Sites are numbered by element in the order of the structure's list, and are given only where an element's atoms differ by 0.05 e or more.", "A Bader charge is not an oxidation state: in a salt it's usually smaller, and in an alloy it also counts how the atoms share the space.", "Our own script averages the atoms' charges, and gives any maximum of the density on a bond between two like atoms of a non-metal or metalloid to those atoms.", "Electrons between the atoms, as in an electride, count as an atom's unless the density has a maximum there."], "values": {"mean_charges_e": {"Rh": -2.51, "Be": 1.51}, "charges_of_unlike_sites_e": {"Rh1": -2.38, "Rh2": -2.57, "Be1": 1.37, "Be2": 1.52, "Be3": 1.55}, "mean_basin_volumes_Å3": {"Rh": 22.7, "Be": 2.4}}, "structure": {"cell": {"a": 5.642, "b": 7.391, "c": 3.829}, "sites": [["Rh", "2a", 0, 0, 0], ["Rh", "4j", 0, 0.2802, 0.5], ["Be", "2b", 0.5, 0, 0], ["Be", "4e", 0.25, 0.25, 0], ["Be", "4h", 0.2149, 0, 0.5]], "relaxed_in": "r²SCAN", "starting_structure": "a calculated one from the Alexandria database"}, "ground_state": {"method": "r²SCAN", "program": "our DFT code", "energy_above_hull_meV_per_atom": 0, "magnetic_order": "none"}, "run_times": {"this_property": ["Our DFT code, r²SCAN single point with Bader charges (8 atoms, 1,134 k-points): 14 s on 4 vCPUs (AMD EPYC)."]}}